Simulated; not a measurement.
{"property": "cleavage", "host": "Rh", "host_structure": "fcc", "plane": "(2 1 0)", "series": ["The cleavage of fcc Rh", "The cleavage of fcc crystals on (2 1 0)"], "definition": "The work of separation is the energy to part the crystal at a cut, per unit area, and so is the sum of the two new faces' energies. The rigid one moves the two sides apart with no atom relaxed, and the traction is its slope with the opening. The cut is the one with the lowest relaxed work that was found in the plane's own cell, and the lowest work also counts any wider cell that was searched. Griffith's toughness is the stress intensity at which a sharp mode-I crack on this plane releases the lowest work, by anisotropic elasticity in plane strain. It is given as a range over the directions of the crack's front. It leaves out lattice trapping and plastic flow, so a ductile metal's real toughness is far higher. The z axis is the plane's normal, so a slab's upper face is (2 1 0).", "method": "r²SCAN in VASP 6.6.1 (a patched build), on 19 atoms that are 16.1 Å thick, in a cell of 3.80 × 4.65 Å at 66°, with about 12.5 Å of vacuum once they're apart. The learned potential PET-MAD ranked 1 cut of the plane's own cell, and searched the lowest for other forms, in 32 relaxations from shakes and bursts of heat. It searched 2 doubled cells likewise, for reconstructions and stepped cuts, in 110 more. r²SCAN then relaxed the starts that are listed, and every value and structure here is DFT's. No atom was added or removed, and a reconstruction of a longer period would be missed. Proposed forms in which a layer peels off, or a whole dense plane of a clean face slides onto other sites, were left out, since in a metastable crystal they begin another phase. The slab's middle, with 5 of its atoms, was held as in the crystal. The rest was relaxed on 72 k-points, and the energy is on 192 k-points, with Methfessel–Paxton smearing of 0.16 eV and, where its faces differ, a dipole correction. A relaxation had that only if the slab has a gap and its two vacuum levels differ by over 1 eV. The closed cell has the same points in the plane, and its cut was opened by lengthening its third vector, with fewer points along that as it opens, which can move the curve's tail by up to 3% of the work. All values are from plane waves to 600 eV and the PAW dataset Rh_sv_GW. Stresses were corrected for the basis's Pulay stress. Moments, parallel on each face, were tried on any d elements among the atoms that lose bonds. A magnetic state is given if it's over 4 meV lower, so where moments are just setting in, a traction can be too high by a few per cent of the peak. PBEsol, RPBE and r²SCAN+rVV10 repeated the key energies, and the traction at r²SCAN's peak, as single points on its structures, strained to their own lattices, but for r²SCAN+rVV10, which is on r²SCAN's. The other functionals had the starting moments of r²SCAN's magnetic states, and tried no others. Bader's charges are from critic2. Neighbours are listed out to 3.28 Å, or to 1.22 times the nearest one's distance if that is more, and gaps are those on the k-mesh. There is no spin–orbit coupling, zero-point motion or temperature.", "known_errors": "The main method missed its check against published measurements, most of them taken from abstracts or at second hand: Griffith's toughness was off by 64% (1.3 MPa√m) at the median of 12 measured planes of metallic crystals, and too low in 9, as plastic flow adds to the real one, and the order was right in 60% of the pairs whose measurements differ by over 30%. The plane of lowest toughness was one that is seen to cleave most readily in 36 of 47 crystals. In a sample of planes, a finer k-mesh or a thicker slab moved the work by under 1%, but by 3% where a face reconstructs deeply. Single points in a second code, our DFT code, on the same structures gave most works within 2%, and all within about 4%. With dispersion a slab still attracts its images: twice the vacuum raised such functionals' works by up to 0.013 J/m², which is 3% of a layered crystal's. A harder search of the wider cells was then added wherever a wider form competes, except in metallic elements, but such a plane may have a still lower one. The traction is that of the cut of the lowest rigid work, and on the learned potential another cut's peak is over 10% lower in 4% of planes.", "doubts": ["Some of these results are doubtful; see the notes after them."], "rigid_work_of_separation_J_per_m2": {"r2SCAN": 5.8, "PBEsol": 6.33, "RPBE": 4.76, "r2SCAN+rVV10": 6.63}, "relaxed_work_of_separation_J_per_m2": {"r2SCAN": 5.62, "PBEsol": 6.1, "RPBE": 4.58, "r2SCAN+rVV10": 6.43}, "agreement_on_the_lowest_work": "The methods span 1.85 J/m², or 33% of their mean size.", "peak_traction_GPa": {"r2SCAN": 33.4, "PBEsol": 36.5, "RPBE": 28.7, "r2SCAN+rVV10": 35.8}, "agreement_on_the_traction": "The methods span 7.8 GPa, or 23% of their mean size.", "opening_at_the_peak_r2SCAN_ang": 0.54, "Griffith_toughness_r2SCAN_MPa_sqrt_m": [1.54, 1.59], "stiffness_along_the_normal_r2SCAN_GPa": 496, "cut": {"bonds_broken_in_the_cell": "10 Rh–Rh of 2.69 Å", "outermost_atoms": "1 Rh on both faces", "gap_between_its_atomic_planes_ang": 0.85, "bonds_broken_per_nm2": 61.9, "rigid_work_per_broken_bond_r2SCAN_eV": 0.58}, "perfect_crystal_r2SCAN": {"space_group": "Fm-3m (225)", "conventional_cell_to_which_the_indices_refer": {"a_ang": 3.8}, "atoms": [{"element": "Rh", "neighbours_ang": "12 Rh at 2.687", "bader_charge_e": 0.0}]}, "rigid_opening_r2SCAN": {"columns": ["opening_ang", "energy_J_per_m2", "traction_GPa", "largest_moment_muB"], "rows": ["0 | 0.0 | 0.07 | –", "0.15 | 0.161 | 19.5 | –", "0.3 | 0.537 | 29.2 | –", "0.45 | 1.009 | 32.9 | –", "0.54 | 1.308 | 33.4 | –", "0.6 | 1.508 | 33.2 | –", "0.8 | 2.157 | 31.4 | –", "1.05 | 2.897 | 27.8 | –", "1.4 | 3.774 | 22.2 | –", "1.9 | 4.651 | 13.8 | 0.76", "2.6 | 5.329 | 6.3 | 0.89", "3.6 | 5.683 | 1.74 | 0.95", "apart | 5.799 | – | 0.96"]}, "starts_on_the_coarser_mesh_r2SCAN": [{"start": "the rigid cut", "work_J_per_m2": 5.62, "ended": "as the one given"}, {"start": "a shake of the best", "work_J_per_m2": 5.62}], "relaxed_slab_r2SCAN": {"work_function_eV": 4.58, "outermost_atoms_of_either_face": [{"element": "Rh", "depth_ang": 0.0, "moved_outwards_ang": -0.14, "moved_sideways_ang": 0.0, "neighbours_ang": "1 Rh at 2.569, 2 Rh at 2.581, 3 Rh at 2.660", "bader_charge_e": -0.03}, {"element": "Rh", "depth_ang": 0.76, "moved_outwards_ang": -0.06, "moved_sideways_ang": 0.0, "neighbours_ang": "5 Rh at 2.653, 3 Rh at 2.660, 1 Rh at 2.674", "bader_charge_e": -0.04}, {"element": "Rh", "depth_ang": 1.52, "moved_outwards_ang": 0.04, "moved_sideways_ang": 0.02, "neighbours_ang": "2 Rh at 2.581, 2 Rh at 2.648, 2 Rh at 2.676, 2 Rh at 2.707, 3 Rh at 2.725", "bader_charge_e": 0.0}, {"element": "Rh", "depth_ang": 2.42, "moved_outwards_ang": -0.02, "moved_sideways_ang": 0.01, "neighbours_ang": "1 Rh at 2.569, 2 Rh at 2.658, 5 Rh at 2.674, 2 Rh at 2.696, 2 Rh at 2.724", "bader_charge_e": 0.04}], "structure": {"cell_ang": [[3.8, 0.0, 0.0], [1.9, 4.249, 0.0], [0.0, 0.0, 27.8]], "atoms_ang": ["Rh 0.000 -2.547 6.394", "Rh 0.000 -5.099 7.155", "Rh 0.000 -7.664 7.910", "Rh 0.000 -10.184 8.815", "Rh 0.000 -12.718 9.661", "Rh 0.000 -15.283 10.493", "Rh 0.000 -17.843 11.351", "Rh 0.000 -20.394 12.198", "Rh 0.000 -22.943 13.048", "Rh 0.000 -25.492 13.898", "Rh 0.000 -28.042 14.747", "Rh 0.000 -30.591 15.597", "Rh 0.000 -33.142 16.444", "Rh 0.000 -35.702 17.302", "Rh 0.000 -38.267 18.134", "Rh 0.000 -40.801 18.981", "Rh 0.000 -43.321 19.886", "Rh 0.000 -45.886 20.640", "Rh 0.000 -48.438 21.401"]}}, "notes_on_the_results": {"doubts": ["From either of two starts, a single point for PBEsol's value kept under half the moments of the state that it repeats, so it may be another magnetic state's.", "From either of two starts, a single point for RPBE's value kept under half the moments of the state that it repeats, so it may be another magnetic state's.", "r²SCAN gave the host's atoms at the faces moments of up to 0.96 μB, though the crystal isn't a magnet. It tends to overstate metals' magnetism."]}, "run_times": ["r²SCAN relaxation of the crystal, in VASP (1 atoms): 168 s on 16 vCPUs (AMD EPYC).", "a search of cuts and their faces on the learned potential PET-MAD (19 atoms): 110 s on 16 vCPUs (AMD EPYC).", "r²SCAN relaxation of a slab, in VASP (19 atoms): 2,213 s on 16 vCPUs (AMD EPYC).", "r²SCAN trial of moments, in VASP (19 atoms): 3,226 s on 16 vCPUs (AMD EPYC).", "r²SCAN relaxation of a slab, from a shake, in VASP (19 atoms): 6,641 s on 16 vCPUs (AMD EPYC).", "r²SCAN single point of the closed cell, in VASP (19 atoms): 2,497 s on 16 vCPUs (AMD EPYC).", "r²SCAN single point of a slab, in VASP, 2 runs (19 atoms): 2,405 to 8,303 s each on 16 vCPUs (AMD EPYC).", "r²SCAN single point of a partly opened cut, in VASP, 11 runs (19 atoms): 3,102 to 16,750 s each on 16 vCPUs (AMD EPYC).", "PBEsol relaxation of the crystal, in VASP (1 atoms): 27 s on 16 vCPUs (AMD EPYC).", "PBEsol single point of the closed cell, in VASP (19 atoms): 917 s on 16 vCPUs (Intel Xeon).", "PBEsol single point of a slab, in VASP, 3 runs (19 atoms): 1,685 to 4,495 s each on 16 vCPUs (AMD EPYC).", "PBEsol single point of a partly opened cut, in VASP (19 atoms): 1,635 s on 16 vCPUs (Intel Xeon).", "RPBE relaxation of the crystal, in VASP (1 atoms): 35 s on 16 vCPUs (AMD EPYC).", "RPBE single point of the closed cell, in VASP (19 atoms): 990 s on 16 vCPUs (Intel Xeon).", "RPBE single point of a slab, in VASP, 3 runs (19 atoms): 2,001 to 6,108 s each on 16 vCPUs (AMD EPYC, Intel Xeon).", "RPBE single point of a partly opened cut, in VASP (19 atoms): 2,076 s on 16 vCPUs (Intel Xeon).", "r²SCAN+rVV10 single point of the closed cell, in VASP (19 atoms): 2,660 s on 16 vCPUs (Intel Xeon).", "r²SCAN+rVV10 single point of a slab, in VASP, 2 runs (19 atoms): 2,097 to 7,443 s each on 16 vCPUs (AMD EPYC).", "r²SCAN+rVV10 single point of a partly opened cut, in VASP (19 atoms): 4,650 s on 16 vCPUs (AMD EPYC).", "a search of faces in a wider cell on the learned potential PET-MAD, 2 runs (38 atoms): 308 to 313 s each on 16 vCPUs (AMD EPYC).", "r²SCAN phonons and stiffness of the unstrained crystal, in VASP (32 atoms): 3,901 s on 32 vCPUs (AMD EPYC)."]}